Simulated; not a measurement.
{"property": "core-level binding energies and their shifts (XPS)", "surface": "bare Cu₂O(111)", "species": "HfCp(NMe2)3 ((cyclopentadienyl)tris(dimethylamido)hafnium), adsorbed whole. Its Hf is bonded to 1 O of the surface; 2 of its N are each bonded to 1 Cu of the surface.", "structure_from": "r²SCAN+rVV10 in our DFT code relaxed it, after a search with a learned potential. It's the lowest structure found in which the adsorbate stays whole, and its reactions, which may lead lower, weren't searched for. In that functional it lies at -3.34 eV from the clean slab and the free adsorbate.", "series": ["Core levels after adsorption of compounds of Hf on bare Cu₂O(111), changing the ligands", "Core levels after adsorption of HfCp(NMe2)3 on bare oxides, changing the oxide"], "slab": "The slab was cut from the bulk crystal, with 4 trilayers, of which the lowest 2 are held. Its back is bare and relaxed. Here its cell has 32 O, 64 Cu, Hf, 11 C, 23 H and 3 N in all, on 1.24 nm², which makes 0.81 of the added species per nm². This is the stoichiometric face, whose singly bonded Cu have sunk sideways, 1.6 Å from their sites, and move easily. A face without them may be more stable, and wasn't tried. The clean face is metastable, as a rearranged form of a slab of 96 atoms lies about 0.1 eV lower in r²SCAN+rVV10.", "definition": "A binding energy is the energy that takes one electron out of that atom's core shell, with the other electrons relaxed and the nuclei held, as in the main line of an X-ray photoelectron spectrum (XPS). It counts from the clean face's vacuum level, with the substrate's own lines held where they are on the clean face, as spectra are aligned in practice. A measured spectrum counts from the sample's Fermi level, and so lies several eV lower, so it's the distances between the lines here, the substrate's included, that compare with one. A shift is this line less the other, so that a positive one is a higher binding energy. Its initial-state part is the change in the depth of the shell's Kohn–Sham level without a hole, and its final-state part is the rest, which is negative where the hole is better screened. Satellites, multiplets and vibrations are left out.", "method": "Plane-wave PAW DFT in VASP 6.6.1, in r²SCAN, HSE06 and PBEsol, all on that one structure, with a cutoff of 450 eV, real-space projectors, Gaussian smearing of 0.05 eV, the Γ point, and the Coulomb kernel cut off across the vacuum. The PAW files are O, Cu, Hf_sv_GW, C, H and N_GW. Each energy is the difference of two self-consistent total energies, with and without the hole (ΔSCF). The hole is spherical and has no spin, and the rest of the core is frozen. The runs have no spin. The electron leaves the slab. Our own classical correction turns the thin slab, with a hole in every cell, into a thick solid with one hole. It treats the hole as a charge in a layered dielectric (after Komsa and Pasquarello, Phys. Rev. Lett. 110, 095505, 2013), whose permittivity is the slab's own answer to a field in r²SCAN. With a hole the bands' fillings are held, with few or no empty bands, so VASP's warnings of too few bands and of their order are expected. The energy is minimised until a step gains under 3 meV, or for at most 16 steps (twice, if those still gain over 30), in PBEsol from the ground state's orbitals, and then in each other functional from the last one's. That aims at the state which grows out of the ground state, though where the hole pulls an empty level down, electrons can drift into it. Charges are Bader's, from critic2, and count the hole's own. They're only a rough guide to a shift, since a hole makes its atom's basin swell, and the border between two atoms of one element moves easily. So a species' gain of Bader electrons overstates what the hole draws from the slab, most of all where its atom is bonded to the surface. A bond here is a distance within about 0.4 Å of the sum of two covalent radii.", "scale": "The calculation gives only differences, so each functional is made to match one measured line of each element, which no shift depends on: Hf 4f7/2 at 14.2 eV from the Fermi level in hafnium (as given by the X-Ray Data Booklet), with HSE06 made to match r²SCAN on HfCl4 gas instead; N 1s at 405.52 eV in NH3 gas (as given by Jana and Herbert, 2023); C 1s at 290.84 eV in CH4 gas (as given by Wang and Chong, 2025); Cu 2p3/2 at 932.7 eV from the Fermi level in copper (as given by the X-Ray Data Booklet), with HSE06 made to match r²SCAN on Cu(hfac)(vtms) gas instead; O 1s at 539.9 eV in H2O gas (as given by Ozaki et al., 2016). ", "known_errors": "Our lab check was on OH, water and small molecules on oxides, half of them on TiO₂. r²SCAN missed 14 measured shifts between two lines of one element in one sample by 0.30 eV on average, or 11% of their mean size (HSE06 by 0.31 eV and PBEsol by 0.29 eV), and by 1.1 at most, and had the right sign in 14 of the 14 of 0.2 eV or more. It missed 4 distances between lines of unlike elements by 0.34 eV on average, or 0.16% (HSE06 by 0.26 eV and PBEsol by 0.53 eV), and by 0.5 at most. That met our own marks. It had no case like this one, with such a species on this sort of substrate, so these values' errors may be larger. A transition metal's own line in a compound is less sure: r²SCAN missed 6 measured shifts of Ti, Cr, Fe and Co between gases by 0.45 eV on average, or 18% (HSE06 by 0.30 eV). The scale of Hf and Cu is set in a metallic crystal, and carries over to other materials less well. On such scales r²SCAN's binding energies of gases were off from measurements by -0.1 to +0.1 eV for Sn, -1.2 to -0.3 eV for Ti, -1.1 to -0.3 eV for Cr, +0.3 to +0.4 eV for Fe and +0.2 to +0.9 eV for Co (at most 0.3%), and no other element was tested. A distance between such a line and another element's has that error too, and shifts between like compounds should be surer. On the molecules by which we chose the PAW files, r²SCAN's shifts differed on average from those of all-electron PySCF, whose whole core relaxes, by 0.04 eV for Hf (2%; 3 molecules; 0.25 eV in the final-state part alone), 0.04 eV for N (1%; 8 molecules; 0.02 eV in the final-state part alone), 0.05 eV for C (1%; 10 molecules; 0.03 eV in the final-state part alone), 0.09 eV for Cu (16%; 3 molecules; 0.10 eV in the final-state part alone) and 0.03 eV for O (2%; 8 molecules; 0.05 eV in the final-state part alone). In tests on a few insulators and semiconductors, a line moved by 0.03 eV on average and 0.16 at most with the holes twice as far apart, at the same coverage (21 holes, in PBEsol); by 0.03 eV on average and 0.10 at most with a thicker slab (9 holes, in PBEsol); by 0.01 eV on average and 0.08 at most with a finer k-mesh (15 holes, in PBEsol); by 0.03 eV on average and 0.13 at most with a cutoff of 600 eV and exact projectors (9 holes, in r²SCAN). Between our thin slabs of one compound, the distance of the substrate's own lines from each other varies by up to about 0.4 eV (0.7 in SrTiO₃). No shift of a surface species from a free molecule was checked against measurements, and such a one also has the error of the face's vacuum level. The lines are for this coverage, and include the field of the species in the other cells. In three PBEsol tests outside metals, a quarter of the coverage moved a line by 0.14 to 0.37 eV, or 14 to 27% of the species' change to the vacuum level. A line also depends on its structure: bonds 0.02 Å shorter moved one molecule's Hf 4f by 0.22 eV.", "doubts_on_the_structure": ["It counts as whole, but has 1 Hf–N bond stretched by over 18%, and so has gone part of the way to a reaction."], "substrate": {"about": "Its own lines are of a hole on one atom near the clean slab's middle, which is only 4 Å under its outermost atoms, moved by their initial-state shifts to the mean of that element's atoms there.", "binding_energy_eV": {"Cu 2p3/2": {"r²SCAN": 937.39, "HSE06": 937.46, "PBEsol": 937.4}, "O 1s": {"r²SCAN": 535.73, "HSE06": 535.67, "PBEsol": 536.01}}, "standard_deviation_of_those_atoms'_levels_in_r²SCAN_eV": {"Cu": 0.1, "O": 0.0}, "electronic_permittivity_in_the_slab's_middle_in_r²SCAN": 9.6, "change_of_the_vacuum_level_from_the_clean_face's_in_r²SCAN_eV": -1.19}, "lines": [{"line": "Hf 4f7/2", "atom": "Hf1", "which_is": "Hf in HfCp(NMe2)3, bonded to 3 N and 5 C, and to O of the surface", "atoms_like_it_with_itself": 1, "bond_lengths_ang": {"N": [2.05, 2.4, 2.45], "C": [2.49, 2.5, 2.51, 2.55, 2.56], "surface O": [2.09]}, "height_over_the_clean_face's_outermost_heavy_atom_ang": 2.1, "doubt": "Its energy was slow to settle, probably as electrons drifted into a level that the hole pulls down. So every functional's value may include some or all of that transfer, and a measured line may be split, or lie higher. ", "binding_energy_eV": {"r²SCAN": 21.28, "HSE06": 21.33, "PBEsol": 20.98}, "shifts": [{"from": "free HfCp(NMe2)3's Hf bonded to 3 N and 5 C", "eV": {"r²SCAN": 0.83, "HSE06": 0.94, "PBEsol": 0.81}, "initial-state_part_in_r²SCAN_eV": 2.27, "final-state_part_in_r²SCAN_eV": -1.44}], "in_r²SCAN": {"bader_charge_without_and_with_the_hole_e": [2.34, 2.25], "species'_gain_of_bader_electrons_with_the_hole": 0.38, "correction_for_the_hole's_images_already_included_eV": 2.81}}, {"line": "N 1s", "atom": "N2", "which_is": "N in HfCp(NMe2)3, bonded to 2 C and Hf, and to Cu of the surface", "atoms_like_it_with_itself": 2, "bond_lengths_ang": {"C": [1.48, 1.48], "Hf": [2.45], "surface Cu": [1.94]}, "height_over_the_clean_face's_outermost_heavy_atom_ang": 1.4, "binding_energy_eV": {"r²SCAN": 403.22, "HSE06": 403.26, "PBEsol": 403.41}, "shifts": [{"from": "free HfCp(NMe2)3's N bonded to 2 C and Hf (the mean of 3 such atoms, at 402.88 eV in r²SCAN, which lie from 402.71 to 402.98)", "eV": {"r²SCAN": 0.34, "HSE06": 0.39, "PBEsol": 0.34}, "initial-state_part_in_r²SCAN_eV": 1.95, "final-state_part_in_r²SCAN_eV": -1.61}], "in_r²SCAN": {"bader_charge_without_and_with_the_hole_e": [-1.17, -1.16], "species'_gain_of_bader_electrons_with_the_hole": 0.3, "range_of_the_like_atoms'_initial-state_shifts_from_this_one_eV": [0.0, 0.1], "correction_for_the_hole's_images_already_included_eV": 2.69}}, {"line": "C 1s", "atom": "C3", "which_is": "C in HfCp(NMe2)3, bonded to 3 H and N", "atoms_like_it_with_itself": 6, "bond_lengths_ang": {"H": [1.09, 1.1, 1.1], "N": [1.48]}, "height_over_the_clean_face's_outermost_heavy_atom_ang": 1.7, "binding_energy_eV": {"r²SCAN": 290.23, "HSE06": 290.27, "PBEsol": 290.18}, "shifts": [{"from": "free HfCp(NMe2)3's C bonded to 3 H and N", "eV": {"r²SCAN": -0.52, "HSE06": -0.49, "PBEsol": -0.55}, "initial-state_part_in_r²SCAN_eV": 1.12, "final-state_part_in_r²SCAN_eV": -1.64}], "in_r²SCAN": {"bader_charge_without_and_with_the_hole_e": [0.3, -0.81], "species'_gain_of_bader_electrons_with_the_hole": 0.19, "range_of_the_like_atoms'_initial-state_shifts_from_this_one_eV": [-0.19, 0.14], "correction_for_the_hole's_images_already_included_eV": 2.7}}, {"line": "N 1s", "atom": "N4", "which_is": "N in HfCp(NMe2)3, bonded to 2 C and Hf", "atoms_like_it_with_itself": 1, "bond_lengths_ang": {"C": [1.45, 1.45], "Hf": [2.05]}, "height_over_the_clean_face's_outermost_heavy_atom_ang": 2.9, "binding_energy_eV": {"r²SCAN": 402.95, "HSE06": 402.98, "PBEsol": 403.14}, "shifts": [{"from": "free HfCp(NMe2)3's N bonded to 2 C and Hf (the mean of 3 such atoms, at 402.88 eV in r²SCAN, which lie from 402.71 to 402.98)", "eV": {"r²SCAN": 0.08, "HSE06": 0.11, "PBEsol": 0.06}, "initial-state_part_in_r²SCAN_eV": 1.42, "final-state_part_in_r²SCAN_eV": -1.34}], "in_r²SCAN": {"bader_charge_without_and_with_the_hole_e": [-1.27, -1.2], "species'_gain_of_bader_electrons_with_the_hole": 0.24, "correction_for_the_hole's_images_already_included_eV": 2.89}}, {"line": "C 1s", "atom": "C5", "which_is": "C in HfCp(NMe2)3, bonded to H, 2 C and Hf", "atoms_like_it_with_itself": 5, "bond_lengths_ang": {"H": [1.08], "C": [1.41, 1.42], "Hf": [2.55]}, "height_over_the_clean_face's_outermost_heavy_atom_ang": 3.9, "doubt": "Its energy was slow to settle, probably as electrons drifted into a level that the hole pulls down. So every functional's value may include some or all of that transfer, and a measured line may be split, or lie higher. ", "binding_energy_eV": {"r²SCAN": 290.2, "HSE06": 290.34, "PBEsol": 290.25}, "shifts": [{"from": "free HfCp(NMe2)3's C bonded to H, 2 C and Hf", "eV": {"r²SCAN": 0.27, "HSE06": 0.31, "PBEsol": 0.26}, "initial-state_part_in_r²SCAN_eV": 1.41, "final-state_part_in_r²SCAN_eV": -1.14}], "in_r²SCAN": {"bader_charge_without_and_with_the_hole_e": [-0.16, -1.29], "species'_gain_of_bader_electrons_with_the_hole": 0.23, "correction_for_the_hole's_images_already_included_eV": 3.0}}, {"line": "Cu 2p3/2", "atom": "Cu6", "which_is": "surface Cu bonded to O, and to N of the species", "atoms_like_it_with_itself": 2, "bond_lengths_ang": {"O": [1.87], "species N": [1.94]}, "height_over_the_clean_face's_outermost_heavy_atom_ang": -0.4, "binding_energy_eV": {"r²SCAN": 937.61, "HSE06": 937.67, "PBEsol": 937.58}, "shifts": [{"from": "the substrate's own line", "eV": {"r²SCAN": 0.22, "HSE06": 0.21, "PBEsol": 0.18}, "initial-state_part_in_r²SCAN_eV": -0.14, "final-state_part_in_r²SCAN_eV": 0.36}], "in_r²SCAN": {"bader_charge_without_and_with_the_hole_e": [0.51, 1.07], "range_of_the_like_atoms'_initial-state_shifts_from_this_one_eV": [0.0, 0.07], "correction_for_the_hole's_images_already_included_eV": 2.47}}, {"line": "O 1s", "atom": "O7", "which_is": "surface O bonded to 3 Cu, and to Hf of the species", "atoms_like_it_with_itself": 1, "bond_lengths_ang": {"Cu": [1.86, 1.87, 1.9], "species Hf": [2.09]}, "height_over_the_clean_face's_outermost_heavy_atom_ang": 0.1, "binding_energy_eV": {"r²SCAN": 536.08, "HSE06": 536.07, "PBEsol": 536.3}, "shifts": [{"from": "the substrate's own line", "eV": {"r²SCAN": 0.35, "HSE06": 0.39, "PBEsol": 0.29}, "initial-state_part_in_r²SCAN_eV": 0.08, "final-state_part_in_r²SCAN_eV": 0.27}], "in_r²SCAN": {"bader_charge_without_and_with_the_hole_e": [-1.17, -0.77], "correction_for_the_hole's_images_already_included_eV": 2.55}}], "agreement_of_the_functionals": {"shifts_whose_sign_they_agree_on": 6, "shifts_whose_sign_they_disagree_on": 0, "other_shifts_within_0.1_eV_of_zero_in_one_or_more": 1, "their_mean_span": "0.07 eV, or 18% of the shifts' mean size"}, "clean_face's_top_atoms'_binding_energies_in_r²SCAN_eV": ["O bonded to 3 Cu, 0.0 Å deep: 535.11", "Cu bonded to 2 O, 0.7 Å deep: 937.66", "O bonded to 4 Cu, 1.1 Å deep: 536.13", "Cu bonded to O, 1.2 Å deep: 937.54", "O bonded to 4 Cu, 2.5 Å deep: 535.58"], "structure": {"about": "In Å, with z along the outward normal. The atoms with lines are numbered, and the rest of the species and the slab's nearest atoms follow.", "cell_ang": [[11.965, 0.0, 0.0], [-5.982, 10.362, 0.0], [0.0, 0.0, 24.0]], "atoms": ["Hf1 0.00 0.00 0.00", "N2 -1.41 1.90 -0.63", "C3 -0.88 3.25 -0.34", "N4 -1.69 -0.81 0.83", "C5 1.76 -0.37 1.81", "Cu6 0.66 -2.51 -2.50", "O7 0.72 0.36 -1.93", "C 0.42 1.47 1.98", "C 0.64 0.16 2.47", "C 2.26 0.62 0.92", "C 1.43 1.75 1.03", "H -0.37 2.13 2.29", "H 0.05 -0.36 3.20", "H 2.17 -1.34 1.98", "H 3.11 0.52 0.26", "H 1.56 2.67 0.48", "C -2.53 -1.63 -0.02", "C -2.38 -0.64 2.10", "H -2.80 -2.58 0.47", "H -3.47 -1.12 -0.29", "H -2.02 -1.88 -0.95", "H -1.92 0.14 2.71", "H -3.43 -0.35 1.93", "H -2.39 -1.57 2.67", "C 2.27 -2.38 -0.44", "N 0.81 -2.18 -0.59", "C 0.21 -3.29 0.18", "H 2.84 -1.53 -0.84", "H 2.56 -2.52 0.61", "H 2.61 -3.28 -0.96", "H 0.36 -3.15 1.26", "H -0.85 -3.39 -0.02", "H 0.68 -4.24 -0.10", "C -2.72 1.86 0.05", "H -0.76 3.41 0.74", "H 0.09 3.41 -0.81", "H -1.56 4.03 -0.70", "H -3.27 0.96 -0.19", "H -3.34 2.72 -0.26", "H -2.60 1.93 1.14", "Cu 0.88 1.99 -2.81", "O 0.87 -2.85 -4.32", "Cu 2.24 -0.23 -2.84", "Cu -0.75 -0.36 -2.91", "Cu -1.78 2.01 -2.53", "Cu -2.22 -3.11 -2.82", "O 3.63 -11.65 -3.17", "O 4.34 -4.37 -2.33", "O 0.95 -9.47 -2.06", "O -4.86 -6.58 -3.15", "Cu 5.69 -5.42 -2.88", "O -1.98 -4.70 -1.97", "Cu 4.20 -2.69 -2.97", "O 3.95 -0.86 -3.13", "Cu 2.82 -5.19 -2.87", "Cu 2.23 -10.48 -2.86", "Cu 1.04 -7.79 -2.66", "Cu 0.80 -1.15 -5.08", "Cu -0.46 -5.37 -2.66", "Cu -0.60 -3.69 -5.10", "Cu 2.39 -3.64 -5.08", "Cu -3.35 -5.64 -2.65", "O 1.20 -6.01 -3.11"]}, "run_times": ["the ground state of a slab in VASP, in PBEsol and then r²SCAN and then HSE06, with its answer to a field (134 atoms): 3,691 s on 16 vCPUs (AMD EPYC).", "a core hole of a slab in VASP, in PBEsol and then r²SCAN and then HSE06, 7 runs (134 atoms): 2,404 to 3,369 s each on 16 vCPUs (AMD EPYC, Intel Xeon)."]}